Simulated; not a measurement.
{"material": "TiAl(101) on VB(101) (CrB structure)", "family": "metal films on borides", "design": {"metal": "TiAl(101)", "substrate": "VB(101)"}, "interface": "TiAl(101) on VB(101) (CrB structure)", "metal_structure": "L1₀", "model": "A clean film on a clean face, at 0 K. It is strained to a common cell with at least six of its atoms to a layer, and never to a smaller one or a multiple of that, even where the two lattices match, so it usually meets the face at many different sites. The work of adhesion is the work to part them, or twice the metal's surface energy if that is less. The contact angle follows from it by the Young–Dupré equation.", "method": "r²SCAN+rVV10 with PAW at 450 eV, in the DFT code. The learned potential PET-MAD searched for the face's reconstruction and the film's placing, and DFT relaxed the lowest that it found, with the ceramic's lower half held and the film's outer layers rigid. There is no dipole correction. Each material's crystal and surface energy, and an insulator's band edges, were calculated once beforehand, and aren't among this design's timed runs.", "check_against_measurements": {"summary": "The work of adhesion was compared with published wetting, mostly read at second hand (Samsonov 1973, Passerone 2006 and 2007, and others). Nearly all is of liquid drops, whose works were divided by 0.78, the median ratio of the liquids' measured tensions to the calculated surface energies. On 18 pairs, changes were 1.21 J/m² off, against 1.36 for predicting none. All 18 were calculated to wet fully, though 13 were measured at over 90°, perhaps on oxidised faces. Each value is then twice the metal's surface energy, whatever the substrate. With one disputed pair, Cu on TiB₂, the method is no better than predicting no change. The height is unchecked. Those pairs are all on TiB₂, ZrB₂ and HfB₂, so the other borides are unchecked, as are films of Sb, Bi and compounds.", "properties": {"work of adhesion": {"bar": "missed, with an error in a change of 1.21 J/m² where at most 0.45 was allowed, and 55% of signs right where 80% were needed", "least_change_taken_as_resolved": "1.3 J/m²"}}}, "warnings": ["The film is perfectly ordered, and none of its elements is let gather at a face. Its contact angle is only formal."], "work_of_adhesion_J_per_m2": 3.81, "work_to_part_J_per_m2": 3.81, "work_to_part_before_sides_relax_J_per_m2": 4.49, "work_to_part_by_PET_MAD_J_per_m2": 3.3, "given_back_as_sides_relax_J_per_m2": {"film": 0.45, "ceramic": 0.22}, "contact_angle_degrees": 30, "metal_surface_energy_J_per_m2": 2.05, "ceramic_surface_energy_mean_of_both_faces_J_per_m2": 3.91, "first_layer_above_highest_ceramic_atom_angstrom": 1.7, "first_layer_to_nearest_ceramic_atom": {"Al–V": {"least_angstrom": 2.43, "mean_angstrom": 2.64, "film_atoms": 10, "film_atoms_near_the_least": 8, "near_means_within_angstrom": 0.35}, "Al–B": {"least_angstrom": 2.16, "mean_angstrom": 2.42, "film_atoms": 10, "film_atoms_near_the_least": 8, "near_means_within_angstrom": 0.35}, "Ti–V": {"least_angstrom": 2.4, "mean_angstrom": 2.65, "film_atoms": 10, "film_atoms_near_the_least": 7, "near_means_within_angstrom": 0.35}, "Ti–B": {"least_angstrom": 2.08, "mean_angstrom": 2.43, "film_atoms": 10, "film_atoms_near_the_least": 4, "near_means_within_angstrom": 0.35}}, "in_the_top_angstrom_of_a_cell_of_the_bare_face": "4 B and 2 V", "area_angstrom2": 135.2, "film_principal_strains": [0.0341, -0.0555], "angle_as_laid_between_film_shortest_in_plane_bond_and_face_shortest_repeat_degrees": 17.5, "k_mesh": [2, 2, 1], "crystals": ["VB is indexed in Cmcm, with a = 3.025 Å, b = 7.993 Å, c = 2.954 Å, as DFT relaxed it. It started from the Crystallography Open Database's entry 2107291, which PET-MAD relaxed first.", "TiAl is indexed in P4/mmm, with a = 2.806 Å, c = 4.057 Å, as DFT relaxed it. It started from the Materials Project's entry mp-1953, which PET-MAD relaxed first."], "structure_relaxed_by_PET_MAD": {"cell_angstrom": [[8.457, 7.993, 0.0], [-8.457, 7.993, 0.0], [0.0, 0.0, 27.222]], "elements": ["V", "V", "V", "V", "V", "V", "V", "V", "B", "B", "B", "B", "B", "B", "B", "B", "V", "V", "V", "V", "V", "V", "V", "V", "B", "B", "B", "B", "B", "B", "B", "B", "V", "V", "V", "V", "V", "V", "V", "V", "B", "B", "B", "B", "B", "B", "B", "B", "V", "V", "V", "V", "V", "V", "V", "V", "B", "B", "B", "B", "B", "B", "B", "B", "V", "V", "V", "V", "B", "B", "B", "B", "V", "V", "V", "V", "B", "B", "B", "B", "V", "V", "V", "V", "V", "V", "V", "V", "B", "B", "B", "B", "B", "B", "B", "B", "V", "V", "V", "V", "V", "V", "V", "V", "B", "B", "B", "B", "B", "B", "B", "B", "V", "V", "V", "V", "V", "V", "V", "V", "B", "B", "B", "B", "B", "B", "B", "B", "Ti", "Ti", "Ti", "Ti", "Ti", "Ti", "Ti", "Ti", "Ti", "Ti", "Al", "Al", "Al", "Al", "Al", "Al", "Al", "Al", "Al", "Al", "Ti", "Ti", "Ti", "Ti", "Ti", "Ti", "Ti", "Ti", "Ti", "Ti", "Al", "Al", "Al", "Al", "Al", "Al", "Al", "Al", "Al", "Al", "Ti", "Ti", "Ti", "Ti", "Ti", "Ti", "Ti", "Ti", "Ti", "Ti", "Al", "Al", "Al", "Al", "Al", "Al", "Al", "Al", "Al", "Al", "Ti", "Ti", "Ti", "Ti", "Ti", "Ti", "Ti", "Ti", "Ti", "Ti", "Al", "Al", "Al", "Al", "Al", "Al", "Al", "Al", "Al", "Al"], "positions_angstrom": [[4.781, 5.207, 5.536], [0.553, 5.207, 5.536], [0.553, 13.201, 5.536], [-3.676, 5.207, 5.536], [6.895, 6.782, 5.536], [2.667, 6.782, 5.536], [-5.79, 6.782, 5.536], [-1.561, 6.782, 5.536], [4.823, 7.44, 5.5], [0.595, 7.44, 5.5], [-7.862, 7.44, 5.5], [-3.634, 7.44, 5.5], [-1.52, 12.542, 5.5], [2.708, 4.549, 5.5], [2.708, 12.542, 5.5], [-1.52, 4.549, 5.5], [-2.591, 9.149, 6.544], [-6.819, 9.149, 6.544], [1.637, 9.149, 6.544], [5.866, 9.149, 6.544], [-0.477, 10.834, 6.545], [-4.705, 10.834, 6.545], [3.752, 10.834, 6.545], [-0.477, 2.84, 6.545], [-2.584, 11.456, 6.384], [1.644, 3.463, 6.384], [1.644, 11.456, 6.384], [-2.584, 3.463, 6.384], [-0.47, 8.526, 6.384], [-4.698, 8.526, 6.384], [3.758, 8.526, 6.384], [-0.47, 0.533, 6.384], [-1.497, 13.18, 7.592], [2.731, 5.187, 7.592], [2.731, 13.18, 7.592], [-1.497, 5.187, 7.592], [4.846, 6.803, 7.592], [0.617, 6.803, 7.592], [0.617, 14.796, 7.592], [-3.611, 6.803, 7.592], [6.967, 7.508, 7.57], [2.738, 7.508, 7.57], [-5.718, 7.508, 7.57], [-1.49, 7.508, 7.57], [-3.604, 12.476, 7.57], [0.624, 4.482, 7.57], [0.624, 12.476, 7.57], [-3.604, 4.482, 7.57], [-0.416, 9.174, 8.627], [-4.645, 9.174, 8.627], [3.812, 9.174, 8.627], [-0.416, 1.181, 8.627], [-2.53, 10.809, 8.627], [1.698, 2.816, 8.627], [1.698, 10.809, 8.627], [-2.53, 2.816, 8.627], [-0.416, 11.488, 8.627], [-4.645, 11.488, 8.627], [3.812, 11.488, 8.627], [-0.416, 3.495, 8.627], [-2.53, 8.496, 8.627], [-6.759, 8.496, 8.627], [1.698, 8.496, 8.627], [5.926, 8.496, 8.627], [4.907, 5.17, 9.72], [0.673, 5.197, 9.703], [0.662, 13.172, 9.729], [-3.58, 5.177, 9.706], [4.913, 7.471, 9.706], [0.677, 7.486, 9.723], [-7.783, 7.479, 9.702], [-3.568, 7.476, 9.708], [7.017, 6.801, 9.714], [2.79, 6.815, 9.715], [-5.688, 6.808, 9.717], [-1.441, 6.817, 9.709], [-1.44, 12.492, 9.732], [2.79, 4.519, 9.696], [2.781, 12.508, 9.724], [-1.454, 4.514, 9.681], [-2.482, 9.127, 10.784], [-6.715, 9.174, 10.741], [1.767, 9.16, 10.781], [5.994, 9.175, 10.712], [-0.362, 10.802, 10.778], [-4.595, 10.788, 10.68], [3.866, 10.829, 10.75], [-0.358, 2.864, 10.744], [-2.475, 11.483, 10.762], [1.742, 3.543, 10.713], [1.748, 11.507, 10.745], [-2.498, 3.511, 10.734], [-0.365, 8.472, 10.769], [-4.621, 8.471, 10.752], [3.877, 8.464, 10.722], [-0.36, 0.482, 10.715], [-1.414, 13.14, 11.945], [2.866, 5.18, 11.835], [2.828, 13.17, 11.948], [-1.437, 5.181, 11.721], [4.998, 6.792, 11.863], [0.745, 6.859, 11.887], [0.708, 14.817, 11.867], [-3.544, 6.812, 11.8], [7.101, 7.497, 11.851], [2.868, 7.491, 11.898], [-5.677, 7.479, 11.919], [-1.399, 7.42, 11.926], [-3.519, 12.442, 11.884], [0.731, 4.62, 11.92], [0.686, 12.488, 11.862], [-3.523, 4.5, 11.886], [-0.308, 9.138, 12.82], [-4.636, 9.175, 12.768], [4.03, 9.16, 12.704], [-0.344, 1.334, 12.685], [-2.501, 10.656, 12.801], [1.756, 2.855, 12.685], [1.854, 10.854, 12.775], [-2.384, 2.814, 12.784], [-0.318, 11.372, 12.938], [-4.603, 11.357, 12.646], [3.968, 11.416, 12.955], [-0.319, 3.667, 12.89], [-2.486, 8.39, 12.965], [-6.75, 8.575, 12.897], [1.9, 8.65, 12.981], [6.101, 8.54, 12.758], [1.448, 20.834, 14.422], [-0.023, 15.83, 14.641], [-1.037, 21.766, 14.288], [-2.596, 16.879, 14.903], [4.115, 20.157, 14.569], [-3.452, 22.589, 14.547], [-5.191, 17.726, 14.914], [-5.89, 23.123, 14.422], [-7.769, 18.383, 14.953], [-1.696, 27.435, 14.924], [2.035, 17.823, 14.892], [-8.015, 21.112, 14.105], [-0.533, 18.794, 14.85], [-2.252, 14.107, 14.568], [-3.78, 25.355, 15.055], [-3.09, 19.713, 15.001], [-4.937, 14.91, 14.197], [-5.56, 20.426, 14.724], [1.021, 23.591, 14.694], [-1.42, 24.52, 14.99], [0.445, 17.483, 17.106], [-9.637, 20.803, 17.056], [-2.09, 18.318, 17.192], [-3.741, 13.586, 16.967], [-5.471, 24.659, 17.117], [-4.635, 19.127, 17.169], [2.195, 22.331, 16.918], [-7.143, 19.961, 17.082], [-0.362, 23.083, 17.054], [-2.917, 23.903, 17.153], [2.573, 19.516, 17.004], [-7.523, 22.71, 17.009], [0.049, 20.32, 16.984], [-1.623, 15.537, 17.078], [-3.342, 26.795, 17.152], [-2.458, 21.159, 17.051], [-4.192, 16.318, 17.111], [-4.992, 21.913, 16.998], [-6.743, 17.106, 17.155], [-0.821, 25.947, 17.18], [1.03, 19.018, 19.414], [-9.118, 22.216, 19.414], [-1.508, 19.818, 19.414], [-3.199, 15.022, 19.414], [-4.89, 26.212, 19.414], [-4.044, 20.617, 19.414], [-5.736, 15.821, 19.414], [-6.581, 21.416, 19.414], [0.184, 24.614, 19.414], [-2.353, 25.413, 19.414], [3.144, 21.017, 19.414], [-7.004, 24.214, 19.414], [0.607, 21.816, 19.414], [-1.085, 17.02, 19.414], [-2.776, 28.211, 19.414], [-1.93, 22.615, 19.414], [-3.622, 17.819, 19.414], [-4.467, 23.415, 19.414], [-6.159, 18.618, 19.414], [-8.696, 19.418, 19.414], [1.577, 20.57, 21.722], [-0.114, 15.774, 21.722], [-0.96, 21.37, 21.722], [-2.652, 16.574, 21.722], [4.114, 19.771, 21.722], [-3.497, 22.169, 21.722], [-5.188, 17.373, 21.722], [-6.034, 22.968, 21.722], [-7.725, 18.172, 21.722], [-1.806, 26.965, 21.722], [2.0, 17.773, 21.722], [-8.148, 20.97, 21.722], [-0.537, 18.572, 21.722], [-2.229, 13.776, 21.722], [-3.92, 24.967, 21.722], [-3.074, 19.371, 21.722], [-4.766, 14.575, 21.722], [-5.611, 20.171, 21.722], [1.154, 23.368, 21.722], [-1.383, 24.167, 21.722]]}, "structure_relaxed_by_DFT": {"cell_angstrom": [[8.457, 7.993, 0.0], [-8.457, 7.993, 0.0], [0.0, 0.0, 27.222]], "elements": ["V", "V", "V", "V", "V", "V", "V", "V", "B", "B", "B", "B", "B", "B", "B", "B", "V", "V", "V", "V", "V", "V", "V", "V", "B", "B", "B", "B", "B", "B", "B", "B", "V", "V", "V", "V", "V", "V", "V", "V", "B", "B", "B", "B", "B", "B", "B", "B", "V", "V", "V", "V", "V", "V", "V", "V", "B", "B", "B", "B", "B", "B", "B", "B", "V", "V", "V", "V", "B", "B", "B", "B", "V", "V", "V", "V", "B", "B", "B", "B", "V", "V", "V", "V", "V", "V", "V", "V", "B", "B", "B", "B", "B", "B", "B", "B", "V", "V", "V", "V", "V", "V", "V", "V", "B", "B", "B", "B", "B", "B", "B", "B", "V", "V", "V", "V", "V", "V", "V", "V", "B", "B", "B", "B", "B", "B", "B", "B", "Ti", "Ti", "Ti", "Ti", "Ti", "Ti", "Ti", "Ti", "Ti", "Ti", "Al", "Al", "Al", "Al", "Al", "Al", "Al", "Al", "Al", "Al", "Ti", "Ti", "Ti", "Ti", "Ti", "Ti", "Ti", "Ti", "Ti", "Ti", "Al", "Al", "Al", "Al", "Al", "Al", "Al", "Al", "Al", "Al", "Ti", "Ti", "Ti", "Ti", "Ti", "Ti", "Ti", "Ti", "Ti", "Ti", "Al", "Al", "Al", "Al", "Al", "Al", "Al", "Al", "Al", "Al", "Ti", "Ti", "Ti", "Ti", "Ti", "Ti", "Ti", "Ti", "Ti", "Ti", "Al", "Al", "Al", "Al", "Al", "Al", "Al", "Al", "Al", "Al"], "positions_angstrom": [[4.781, 5.207, 5.536], [0.553, 5.207, 5.536], [0.553, 13.201, 5.536], [-3.676, 5.207, 5.536], [6.895, 6.782, 5.536], [2.667, 6.782, 5.536], [-5.79, 6.782, 5.536], [-1.561, 6.782, 5.536], [4.823, 7.44, 5.5], [0.595, 7.44, 5.5], [-7.862, 7.44, 5.5], [-3.634, 7.44, 5.5], [-1.52, 12.542, 5.5], [2.708, 4.549, 5.5], [2.708, 12.542, 5.5], [-1.52, 4.549, 5.5], [-2.591, 9.149, 6.544], [-6.819, 9.149, 6.544], [1.637, 9.149, 6.544], [5.866, 9.149, 6.544], [-0.477, 10.834, 6.545], [-4.705, 10.834, 6.545], [3.752, 10.834, 6.545], [-0.477, 2.84, 6.545], [-2.584, 11.456, 6.384], [1.644, 3.463, 6.384], [1.644, 11.456, 6.384], [-2.584, 3.463, 6.384], [-0.47, 8.526, 6.384], [-4.698, 8.526, 6.384], [3.758, 8.526, 6.384], [-0.47, 0.533, 6.384], [-1.497, 13.18, 7.592], [2.731, 5.187, 7.592], [2.731, 13.18, 7.592], [-1.497, 5.187, 7.592], [4.846, 6.803, 7.592], [0.617, 6.803, 7.592], [0.617, 14.796, 7.592], [-3.611, 6.803, 7.592], [6.967, 7.508, 7.57], [2.738, 7.508, 7.57], [-5.718, 7.508, 7.57], [-1.49, 7.508, 7.57], [-3.604, 12.476, 7.57], [0.624, 4.482, 7.57], [0.624, 12.476, 7.57], [-3.604, 4.482, 7.57], [-0.416, 9.174, 8.627], [-4.645, 9.174, 8.627], [3.812, 9.174, 8.627], [-0.416, 1.181, 8.627], [-2.53, 10.809, 8.627], [1.698, 2.816, 8.627], [1.698, 10.809, 8.627], [-2.53, 2.816, 8.627], [-0.416, 11.488, 8.627], [-4.645, 11.488, 8.627], [3.812, 11.488, 8.627], [-0.416, 3.495, 8.627], [-2.53, 8.496, 8.627], [-6.759, 8.496, 8.627], [1.698, 8.496, 8.627], [5.926, 8.496, 8.627], [4.905, 5.169, 9.72], [0.67, 5.189, 9.694], [0.662, 13.172, 9.715], [-3.585, 5.174, 9.701], [4.911, 7.478, 9.709], [0.674, 7.486, 9.721], [-7.786, 7.482, 9.702], [-3.569, 7.481, 9.7], [7.009, 6.808, 9.71], [2.785, 6.82, 9.708], [-5.691, 6.809, 9.706], [-1.443, 6.82, 9.704], [-1.443, 12.492, 9.738], [2.792, 4.516, 9.695], [2.78, 12.503, 9.723], [-1.458, 4.506, 9.676], [-2.478, 9.134, 10.767], [-6.712, 9.175, 10.724], [1.772, 9.159, 10.761], [5.996, 9.182, 10.701], [-0.36, 10.799, 10.762], [-4.595, 10.786, 10.662], [3.87, 10.819, 10.731], [-0.358, 2.861, 10.734], [-2.476, 11.492, 10.763], [1.739, 3.548, 10.702], [1.747, 11.506, 10.733], [-2.496, 3.507, 10.72], [-0.364, 8.472, 10.756], [-4.624, 8.471, 10.732], [3.877, 8.468, 10.716], [-0.358, 0.476, 10.714], [-1.406, 13.135, 11.926], [2.855, 5.172, 11.82], [2.821, 13.164, 11.928], [-1.433, 5.175, 11.703], [4.98, 6.816, 11.843], [0.741, 6.856, 11.872], [0.712, 14.812, 11.833], [-3.546, 6.821, 11.767], [7.12, 7.482, 11.9], [2.865, 7.486, 11.893], [-5.676, 7.471, 11.922], [-1.402, 7.408, 11.932], [-3.515, 12.464, 11.918], [0.729, 4.619, 11.92], [0.695, 12.482, 11.85], [-3.52, 4.52, 11.897], [-0.312, 9.142, 12.799], [-4.627, 9.174, 12.742], [4.02, 9.163, 12.713], [-0.332, 1.346, 12.672], [-2.488, 10.645, 12.782], [1.779, 2.851, 12.661], [1.846, 10.83, 12.741], [-2.381, 2.844, 12.762], [-0.32, 11.367, 12.92], [-4.591, 11.338, 12.637], [3.956, 11.406, 12.928], [-0.306, 3.646, 12.887], [-2.494, 8.403, 12.929], [-6.744, 8.576, 12.875], [1.894, 8.644, 12.947], [6.117, 8.585, 12.752], [1.441, 20.805, 14.375], [-0.107, 15.778, 14.54], [-1.009, 21.759, 14.208], [-2.66, 16.854, 14.885], [4.103, 20.145, 14.542], [-3.458, 22.505, 14.443], [-5.278, 17.693, 14.905], [-5.929, 23.097, 14.405], [-7.809, 18.381, 14.93], [-1.706, 27.45, 14.902], [2.014, 17.808, 14.854], [-8.007, 21.117, 14.077], [-0.576, 18.762, 14.842], [-2.305, 14.085, 14.532], [-3.814, 25.328, 15.033], [-3.14, 19.624, 14.995], [-4.933, 14.897, 14.191], [-5.585, 20.398, 14.683], [1.014, 23.588, 14.66], [-1.438, 24.512, 14.965], [0.426, 17.482, 17.085], [-9.66, 20.789, 17.075], [-2.115, 18.317, 17.206], [-3.747, 13.589, 16.953], [-5.485, 24.673, 17.124], [-4.662, 19.125, 17.162], [2.178, 22.337, 16.899], [-7.163, 19.979, 17.052], [-0.373, 23.096, 17.046], [-2.931, 23.904, 17.13], [2.56, 19.525, 16.981], [-7.541, 22.726, 16.982], [0.041, 20.322, 16.961], [-1.638, 15.526, 17.031], [-3.359, 26.796, 17.124], [-2.471, 21.155, 17.013], [-4.206, 16.329, 17.106], [-5.013, 21.923, 16.961], [-6.763, 17.11, 17.135], [-0.834, 25.952, 17.167], [1.034, 19.048, 19.39], [-9.114, 22.245, 19.39], [-1.503, 19.847, 19.39], [-3.194, 15.051, 19.39], [-4.886, 26.242, 19.39], [-4.04, 20.646, 19.39], [-5.731, 15.85, 19.39], [-6.577, 21.446, 19.39], [0.188, 24.643, 19.39], [-2.349, 25.442, 19.39], [3.148, 21.046, 19.39], [-7.0, 24.243, 19.39], [0.611, 21.845, 19.39], [-1.08, 17.049, 19.39], [-2.771, 28.24, 19.39], [-1.926, 22.644, 19.39], [-3.617, 17.848, 19.39], [-4.463, 23.444, 19.39], [-6.154, 18.648, 19.39], [-8.691, 19.447, 19.39], [1.581, 20.6, 21.698], [-0.11, 15.804, 21.698], [-0.956, 21.399, 21.698], [-2.647, 16.603, 21.698], [4.118, 19.8, 21.698], [-3.493, 22.198, 21.698], [-5.184, 17.402, 21.698], [-6.03, 22.998, 21.698], [-7.721, 18.202, 21.698], [-1.801, 26.994, 21.698], [2.004, 17.802, 21.698], [-8.144, 20.999, 21.698], [-0.533, 18.601, 21.698], [-2.224, 13.805, 21.698], [-3.915, 24.996, 21.698], [-3.07, 19.401, 21.698], [-4.761, 14.605, 21.698], [-5.607, 20.2, 21.698], [1.159, 23.397, 21.698], [-1.378, 24.197, 21.698]]}, "run_times": ["search of a film's placings with PET-MAD (208 atoms): 163 s on 16 vCPUs (AMD EPYC).", "r²SCAN+rVV10 relaxation of a slab, 5 runs (80 to 208 atoms): 49 to 638 s each on 16 vCPUs (Intel Xeon)."]}